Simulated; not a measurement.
{"material": "amorphous Zr₆₅Ta₂₉La₆ oxide", "family": "amorphous high-κ oxides", "design": {"base": "Zr", "second": "Ta", "second_percent": 29, "third": "La", "third_percent": 6, "fourth": null, "fourth_percent": 0, "nitrogen": 0}, "nominal_atomic_percent": {"La": 1.93, "O": 67.9, "Ta": 9.31, "Zr": 20.87}, "method": "One cell of this glass, which learned potentials quenched from the melt and DFT then relaxed. One cell's values scatter about the glass's. Springs kept the hot anions from pairing. So fast a quench leaves more disorder than a real glass has, and the composition may really crystallise or unmix. VASP then calculated the cells in r²SCAN+rVV10 at one k-point, without spin. A cell counts as relaxed if no force is over 0.15 eV/Å. A learned potential proposes how the ions follow a strain or a field, and directions in which it slides are pinned. That can leave one cell's modulus a fifth too high. The moduli are Voigt's averages, an upper bound. Neighbours are counted within 1.32 times the cation's usual distance to its three nearest anions, and their means are over the cations. The mean bond length averages each kind of bond's median. The formation energy is from the elements' crystals and molecules, whose runs had their own cutoff and k-meshes, with no correction. The electrons' responses are plain r²SCAN's. The spectrum is of independent electrons on a finer mesh, with the empty bands raised by HSE06's shift. Tauc's line is fitted where α is 30,000 to 200,000 per cm, and no gap is given where it ends well below the cells' lowest transitions. The index is at 633 nm, from ε∞ in a finite field, with that spectrum's dispersion.", "check_against_measurements": {"summary": "Against measurements on dense films and bulk glasses of oxides and oxynitrides, this method's mean error, and its root-mean-square error in a change, were: density 1% low and 5% (45 cases); Young's modulus 18% low and 21% (29 cases); index 1% high and 3% (34 cases); dielectric constant κ 3% low and 37% (76 cases); Tauc gap 13% low and 23% (31 cases, and 1 with no value). Over amorphous materials of all sorts, they were 1% high and 2% for 50 bond lengths, and 1% high and 13% for 53 coordination numbers. No formation energy or thermal conductivity was compared.", "properties": {"density": {"bar": "met", "least_change_taken_as_resolved": "12%"}, "Young's modulus": {"bar": "missed, with an error in a change of 21% (23% among films), against a bar of 11% and 64% for predicting no change", "least_change_taken_as_resolved": "26%"}, "refractive index": {"bar": "missed, with an error in a change of 4.1% among films, against a bar of 3.5% and 19% for predicting no change", "least_change_taken_as_resolved": "7%"}, "dielectric constant κ": {"bar": "missed, with an error in a change of 37% (45% among films), against a bar of 15% and 90% for predicting no change", "least_change_taken_as_resolved": "57%"}, "Tauc gap": {"bar": "missed, with an error in a change of 23%, against a bar of 9% and 39% for predicting no change", "least_change_taken_as_resolved": "26%"}, "mean bond length": {"bar": "missed, with an error in a change of 2.7% among films, against a bar of 2% and 22% for predicting no change", "least_change_taken_as_resolved": "4%"}, "mean coordination number": {"bar": "missed, with an error in a change of 13% (15% among films), against a bar of 10% and 69% for predicting no change", "least_change_taken_as_resolved": "17%"}}}, "known_limit": "In the comparison with measurements, five of nine films with much La or Zr had a calculated κ of 1.6 to 1.8 times the measured one, though two of LaLuO₃ had a third too little. So a rise in κ that comes from adding either may not be real.", "atoms_in_the_cell": {"La": 1, "O": 66, "Ta": 9, "Zr": 21}, "density_g_per_cm3": 6.038, "youngs_modulus_gpa": 116.877, "mean_coordination": 6.097, "mean_bond_length_angstrom": 2.09, "formation_energy_ev_per_atom": -3.453, "bulk_modulus_gpa": 106.624, "shear_modulus_gpa": 44.362, "failures": [], "structure_from_the_learned_potential": {"cubic_cell_side_angstrom": 10.966, "positions_angstrom": {"La": [[0.3, 10.259, 0.089]], "O": [[9.675, 2.02, 6.532], [1.996, 10.283, 9.369], [4.408, 9.617, 0.077], [2.811, 9.321, 6.655], [9.042, 6.699, 9.768], [9.013, 0.506, 0.944], [4.879, 4.32, 0.116], [4.842, 10.148, 8.49], [0.745, 8.586, 4.801], [8.333, 1.46, 8.938], [7.81, 8.961, 0.86], [5.721, 9.831, 2.609], [0.752, 0.61, 1.969], [5.263, 7.06, 8.034], [1.604, 5.382, 9.707], [6.855, 8.958, 9.085], [0.111, 9.839, 7.444], [4.484, 7.673, 2.336], [8.204, 10.436, 7.202], [2.113, 8.751, 1.304], [6.249, 4.262, 7.286], [8.779, 5.011, 2.173], [7.018, 6.469, 5.579], [9.508, 6.996, 4.09], [10.102, 9.586, 2.49], [0.252, 1.927, 4.079], [0.278, 4.019, 7.643], [10.779, 1.206, 9.618], [0.256, 6.25, 1.226], [0.353, 4.471, 3.399], [2.315, 6.559, 3.827], [0.506, 8.177, 9.991], [9.228, 4.376, 5.327], [7.525, 3.159, 10.886], [5.415, 1.883, 8.851], [3.598, 9.242, 4.081], [4.575, 7.22, 5.284], [3.094, 7.756, 9.453], [9.348, 9.79, 9.587], [0.157, 6.611, 7.897], [7.809, 0.777, 3.38], [6.468, 0.431, 10.671], [3.329, 1.168, 7.36], [4.634, 1.896, 5.231], [7.835, 8.984, 4.37], [8.75, 4.496, 8.061], [10.222, 4.157, 10.55], [3.465, 1.992, 10.691], [5.676, 7.183, 10.768], [6.656, 6.614, 2.912], [1.774, 4.209, 5.575], [3.251, 3.732, 8.506], [5.735, 10.017, 5.456], [5.81, 1.867, 1.93], [1.562, 3.773, 1.224], [9.917, 2.636, 1.73], [2.22, 0.39, 4.792], [2.315, 6.958, 6.743], [6.783, 1.54, 6.628], [9.684, 10.665, 4.847], [4.053, 4.746, 6.312], [6.881, 3.717, 4.582], [3.334, 0.274, 2.265], [4.632, 4.705, 2.986], [3.047, 2.846, 3.312], [3.118, 5.784, 1.1]], "Ta": [[10.497, 4.516, 1.656], [4.883, 8.332, 9.508], [3.79, 9.44, 1.867], [5.483, 6.005, 6.55], [2.006, 1.279, 3.225], [2.528, 7.916, 5.065], [9.917, 8.831, 4.142], [8.297, 8.41, 10.131], [10.174, 5.285, 8.894]], "Zr": [[9.271, 2.241, 10.681], [4.652, 2.858, 7.121], [0.004, 3.417, 5.468], [5.306, 2.902, 3.605], [8.117, 5.578, 3.987], [1.688, 7.043, 0.126], [3.482, 0.52, 9.26], [2.404, 4.783, 2.918], [3.842, 10.785, 5.825], [9.953, 0.433, 7.903], [7.6, 10.853, 5.298], [6.793, 0.243, 8.54], [2.027, 5.038, 7.418], [2.878, 3.999, 10.622], [7.09, 10.847, 1.526], [9.847, 0.844, 2.907], [5.863, 8.26, 4.012], [7.944, 3.297, 6.576], [1.349, 8.48, 8.099], [5.242, 6.029, 1.466], [5.734, 2.461, 10.906]]}}, "structure_relaxed_by_dft": {"cubic_cell_side_angstrom": 10.923, "positions_angstrom": {"La": [[0.27, 10.269, 0.119]], "O": [[9.822, 1.977, 6.553], [1.962, 10.315, 9.33], [4.378, 9.697, 10.903], [2.837, 9.121, 6.659], [9.017, 6.666, 9.896], [9.006, 0.57, 0.939], [4.93, 4.296, 0.077], [4.823, 10.119, 8.314], [0.745, 8.545, 4.721], [8.312, 1.64, 8.756], [7.78, 8.957, 0.839], [5.731, 9.774, 2.574], [0.768, 0.5, 2.085], [5.196, 6.957, 7.956], [1.429, 5.418, 9.548], [6.822, 8.908, 8.971], [0.198, 9.824, 7.329], [4.44, 7.649, 2.288], [8.219, 10.43, 7.135], [2.11, 8.813, 1.292], [6.348, 4.237, 7.201], [8.669, 5.016, 2.122], [6.964, 6.575, 5.501], [9.442, 6.921, 4.101], [10.007, 9.497, 2.412], [0.269, 1.93, 4.109], [0.295, 4.219, 7.438], [10.734, 1.247, 9.586], [0.211, 6.344, 1.293], [0.12, 4.518, 3.524], [2.303, 6.546, 3.708], [0.466, 8.195, 9.971], [8.93, 4.222, 5.502], [7.526, 3.185, 10.858], [5.426, 1.855, 8.834], [3.638, 9.162, 4.099], [4.484, 7.061, 5.245], [3.048, 7.79, 9.377], [9.253, 9.828, 9.512], [10.758, 6.877, 7.841], [7.766, 0.818, 3.368], [6.55, 0.421, 10.563], [3.374, 1.193, 7.372], [4.708, 1.732, 5.169], [7.79, 8.96, 4.271], [8.851, 4.389, 8.423], [10.293, 4.185, 10.626], [3.438, 2.047, 10.683], [5.683, 7.224, 10.681], [6.57, 6.539, 2.895], [1.809, 4.13, 5.369], [3.34, 3.782, 8.521], [5.756, 9.856, 5.502], [5.786, 1.767, 1.832], [1.619, 3.969, 1.39], [9.955, 2.664, 1.75], [2.207, 0.253, 4.988], [2.144, 6.808, 6.677], [6.72, 1.523, 6.668], [9.646, 10.613, 4.783], [4.109, 4.565, 6.183], [6.605, 3.893, 4.221], [3.361, 0.249, 2.362], [4.369, 4.63, 2.797], [3.007, 2.685, 3.441], [3.227, 5.931, 0.661]], "Ta": [[10.423, 4.6, 1.679], [4.859, 8.284, 9.383], [3.847, 9.434, 1.814], [5.513, 5.909, 6.468], [1.99, 1.121, 3.415], [2.499, 7.865, 5.02], [9.839, 8.752, 4.07], [8.249, 8.384, 10.085], [10.305, 5.454, 8.955]], "Zr": [[9.292, 2.345, 10.642], [4.787, 2.731, 7.008], [10.812, 3.483, 5.434], [5.188, 2.817, 3.479], [8.016, 5.459, 3.982], [1.664, 7.113, 0.216], [3.494, 0.516, 9.306], [2.272, 4.62, 3.279], [3.907, 10.635, 5.964], [9.988, 0.376, 7.869], [7.565, 10.78, 5.233], [6.802, 0.195, 8.503], [2.181, 4.889, 7.271], [2.879, 4.074, 10.602], [7.084, 10.845, 1.521], [9.82, 0.881, 2.902], [5.803, 8.154, 4.005], [8.106, 3.106, 7.121], [1.312, 8.403, 8.066], [5.194, 5.975, 1.409], [5.742, 2.461, 10.818]]}}, "run_times": ["melt and quench on the learned potential PET-MAD-S 1.6 (with VASP's single points, to correct its pressure), 6 runs (97 to 103 atoms): 6,310 to 9,721 s each on 4 vCPUs (AMD EPYC).", "r²SCAN+rVV10 relaxation in VASP, 6 runs (97 to 103 atoms): 1,111 to 4,047 s each on 16 vCPUs (AMD EPYC, Intel Xeon).", "r²SCAN response to a field in VASP, 4 runs (97 to 103 atoms): 1,891 to 4,291 s each on 16 vCPUs (AMD EPYC, Intel Xeon).", "r²SCAN+rVV10 force constants in VASP, 4 runs (97 to 103 atoms): 681 to 1,149 s each on 16 vCPUs (AMD EPYC, Intel Xeon).", "r²SCAN+rVV10 elastic constants in VASP, 6 runs (97 to 103 atoms): 666 to 3,543 s each on 16 vCPUs (AMD EPYC, Intel Xeon).", "HSE06 levels in VASP, 4 runs (97 to 103 atoms): 261 to 406 s each on 16 vCPUs (AMD EPYC, Intel Xeon).", "r²SCAN optical spectrum in VASP, 4 runs (97 to 103 atoms): 1,055 to 1,449 s each on 16 vCPUs (AMD EPYC).", "r²SCAN response to a field in VASP (again, by damped steps, as the Born charges had missed their sum rule) (97 atoms): 2,878 s on 16 vCPUs (Intel Xeon)."]}